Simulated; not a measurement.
{"formula": "Cu5In2S7", "space_group": "C2", "property": "electric field gradients and quadrupole couplings", "method": {"name": "r²SCAN", "program": "dft", "known_error": "In our tests on 74 crystals, 83 quadrupole couplings of various elements lay typically 10% from the measured ones, and within 25% four times in five, though small ones can be far off."}, "notes": ["The gradients are for atoms at rest. Vzz is the tensor's principal value of largest size. A coupling is the size of eQVzz/h, for the isotope's tabulated quadrupole moment Q (Stone, IAEA, INDC(NDS)-0833, 2021). A site's number counts its element's sites in the structure's order.", "Spin–orbit coupling is left out, which can move the gradients at and beside In. In our tests it moved some heavy elements' by next to nothing, and Bi's in Bi₂Se₃ by over half."], "caution": "Some of these results are doubtful; see the notes after them.", "values": {"sites": {"Cu1": {"Vzz_1e21_V_per_m2": 0.15, "asymmetry": 0.12, "Vzz_axis": "at 50° to its shortest bond (to S)", "isotope": "63Cu", "quadrupole_coupling_size_MHz": 0.805, "highest_NQR_line_MHz": 0.403}, "Cu2": {"Vzz_1e21_V_per_m2": -1.42, "asymmetry": 0.82, "Vzz_axis": "at 87° to its shortest bond (to S)", "isotope": "63Cu", "quadrupole_coupling_size_MHz": 7.57, "highest_NQR_line_MHz": 4.19}, "Cu3": {"Vzz_1e21_V_per_m2": 0.47, "asymmetry": 0.63, "Vzz_axis": "towards a neighbouring S", "isotope": "63Cu", "quadrupole_coupling_size_MHz": 2.52, "highest_NQR_line_MHz": 1.34}, "In": {"Vzz_1e21_V_per_m2": 3.32, "asymmetry": 0.37, "isotope": "115In", "quadrupole_coupling_size_MHz": 61.9, "highest_NQR_line_MHz": 10.2}, "S1": {"Vzz_1e21_V_per_m2": -4.55, "asymmetry": 0.43, "isotope": "33S", "quadrupole_coupling_size_MHz": 7.63, "highest_NQR_line_MHz": 3.93}, "S2": {"Vzz_1e21_V_per_m2": 4.33, "asymmetry": 0.2, "isotope": "33S", "quadrupole_coupling_size_MHz": 7.27, "highest_NQR_line_MHz": 3.66}, "S3": {"Vzz_1e21_V_per_m2": 4.07, "asymmetry": 0.16, "isotope": "33S", "quadrupole_coupling_size_MHz": 6.82, "highest_NQR_line_MHz": 3.43}, "S4": {"Vzz_1e21_V_per_m2": 4.5, "asymmetry": 0.61, "isotope": "33S", "quadrupole_coupling_size_MHz": 7.55, "highest_NQR_line_MHz": 4.0}}}, "structure": {"cell": {"a": 12.04, "b": 5.379, "c": 8.492, "beta": 98.68}, "sites": [["Cu", "2a", 0, 0, 0], ["Cu", "4c", 0.1472, 0.998, 0.4236], ["Cu", "4c", 0.2146, 0.5011, 0.143], ["In", "4c", 0.0744, 0.5072, 0.7228], ["S", "2b", 0, 0.2196, 0.5], ["S", "4c", 0.0818, 0.7651, 0.2084], ["S", "4c", 0.148, 0.2299, 0.946], ["S", "4c", 0.2227, 0.7712, 0.6371]], "relaxed_in": "r²SCAN", "starting_structure": "a guess, made by putting other elements into another crystal's structure, and relaxing or resizing it with learned potentials"}, "ground_state": {"method": "r²SCAN", "program": "dft", "energy_above_hull_meV_per_atom": 2, "magnetic_order": "none"}, "notes_on_the_results": {"notes": ["At Cu1, a coarser mesh of k-points changes the gradient by 23%.", "At Cu3, a coarser mesh of k-points changes the gradient by 8%.", "By Löwdin's projections, Cu1's d orbitals hold 9.64 electrons, and dxy + dx²−y² − (dxz + dyz)/2 − dz² is +0.04, with z along the axis of Vzz; Cu2's d orbitals hold 9.66 electrons, and dxy + dx²−y² − (dxz + dyz)/2 − dz² is −0.05, with z along the axis of Vzz; Cu3's d orbitals hold 9.64 electrons, and dxy + dx²−y² − (dxz + dyz)/2 − dz² is +0.01, with z along the axis of Vzz. These counts move charge from anions to cations, so they compare only between sites with like neighbours, and to about 0.03 electron. A positive imbalance makes Vzz more positive, but uneven p orbitals, which aren't counted, often outweigh it.", "At In, S1, S2, S3 and S4, a coarser mesh of k-points may change the gradient by up to a quarter, or by 0.04 × 10²¹ V/m² where it is small.", "Where the asymmetry is near 1, Vzz's sign and axis say little."]}, "run_times": {"this_property": ["r²SCAN single point with electric field gradients, 2 runs (14 atoms): 26 s (360 k-points) and 53 s (768 k-points) on 16 vCPUs (AMD EPYC).", "r²SCAN single point (14 atoms, 360 k-points): 43 s on 16 vCPUs (AMD EPYC).", "Together these used 33 vCPU-minutes."]}}